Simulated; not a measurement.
{"formula": "SrLaCrSnO6", "space_group": "Pc", "property": "electric field gradients and quadrupole couplings", "method": {"name": "r²SCAN+U (U = 1 eV on Cr)", "program": "dft", "known_error": "In our tests on 74 crystals, none a known magnet or with a U, 83 quadrupole couplings lay typically 10% from the measured ones, but small ones can be far off, and in four salts with nearly degenerate d orbitals Fe's Mössbauer splittings were mostly 1.6 to 3 times too large."}, "notes": ["The gradients are for atoms at rest. Vzz is the tensor's principal value of largest size. A coupling is the size of eQVzz/h, for the isotope's tabulated quadrupole moment Q (Stone, IAEA, INDC(NDS)-0833, 2021). A site's number counts its element's sites in the structure's order.", "Spin–orbit coupling is left out, which can move the gradients at and beside Sn. In our tests it moved some heavy elements' by next to nothing, and Bi's in Bi₂Se₃ by over half.", "The gradients are those of the magnetic state, whose order, uneven filling of the orbitals or slight distortion can give a site a gradient or an asymmetry that the structure's symmetry forbids. Where it makes a site's atoms differ, the largest is given. An NQR line leaves out the hyperfine field of that order, which would split it.", "The remaining notes are on the crystal's structure and ground state.", "In our tests on oxides, the gap in r²SCAN with a U missed measured ones by 0.5 eV on average, and was about as often too wide as too narrow.", "r²SCAN+U can choose the wrong magnetic order, or give one to a crystal that really has none."], "caution": "Some of these results are doubtful; see the notes after them.", "structure": {"cell": {"a": 5.622, "b": 5.633, "c": 9.716, "beta": 125.2}, "sites": [["Sr", "2a", 0, 0.2256, 0], ["La", "2a", 0.4856, 0.2831, 0.4989], ["Cr", "2a", 0.2449, 0.2493, 0.7498], ["Sn", "2a", 0.7446, 0.247, 0.2495], ["O", "2a", 0.0094, 0.4717, 0.7866], ["O", "2a", 0.0749, 0.0323, 0.2899], ["O", "2a", 0.4284, 0.4767, 0.2126], ["O", "2a", 0.4876, 0.0399, 0.7095], ["O", "2a", 0.5558, 0.2685, 0.9959], ["O", "2a", 0.9186, 0.2393, 0.5029]], "relaxed_in": "r²SCAN+U (U = 1 eV on Cr)", "starting_structure": "a guess, made by putting other elements into a known structure and scaling its cell"}, "values": {"sites": {"Sr": {"Vzz_1e21_V_per_m2": -4.86, "asymmetry": 0.44, "isotope": "87Sr", "quadrupole_coupling_size_MHz": 35.8, "highest_NQR_line_MHz": 5.87}, "La": {"Vzz_1e21_V_per_m2": -10.9, "asymmetry": 0.33, "Vzz_axis": "at 44° to its shortest bond (to O)", "isotope": "139La", "quadrupole_coupling_size_MHz": 54.4, "highest_NQR_line_MHz": 11.5}, "Cr": {"Vzz_1e21_V_per_m2": -0.144, "asymmetry": 0.97, "isotope": "53Cr", "quadrupole_coupling_size_MHz": 0.523, "highest_NQR_line_MHz": 0.3}, "Sn": {"Vzz_1e21_V_per_m2": 0.85, "asymmetry": 0.5}, "O1": {"Vzz_1e21_V_per_m2": 7.2, "asymmetry": 0.41, "isotope": "17O", "quadrupole_coupling_size_MHz": 4.45, "highest_NQR_line_MHz": 1.3}, "O2": {"Vzz_1e21_V_per_m2": 7.08, "asymmetry": 0.2, "isotope": "17O", "quadrupole_coupling_size_MHz": 4.38, "highest_NQR_line_MHz": 1.3}, "O3": {"Vzz_1e21_V_per_m2": 7.21, "asymmetry": 0.41, "isotope": "17O", "quadrupole_coupling_size_MHz": 4.46, "highest_NQR_line_MHz": 1.3}, "O4": {"Vzz_1e21_V_per_m2": 7.17, "asymmetry": 0.19, "isotope": "17O", "quadrupole_coupling_size_MHz": 4.44, "highest_NQR_line_MHz": 1.32}, "O5": {"Vzz_1e21_V_per_m2": 7.44, "asymmetry": 0.34, "isotope": "17O", "quadrupole_coupling_size_MHz": 4.6, "highest_NQR_line_MHz": 1.35}, "O6": {"Vzz_1e21_V_per_m2": 7.01, "asymmetry": 0.25, "isotope": "17O", "quadrupole_coupling_size_MHz": 4.34, "highest_NQR_line_MHz": 1.29}}}, "ground_state": {"method": "r²SCAN+U", "program": "dft", "energy_above_hull_meV_per_atom": 30, "magnetic_order": "ferromagnetic"}, "notes_on_the_results": {"notes": ["Where the asymmetry is near 1, Vzz's sign and axis say little.", "The remaining notes are on the crystal's structure and ground state.", "The gap depends on the magnetic order: on the k-points of the final runs in r²SCAN+U, an order with opposed spins at +0.7 meV per Cr has a gap about 0.3 eV wider than the given order's."]}, "run_times": {"this_property": ["r²SCAN+U single point with electric field gradients (20 atoms, 160 k-points, spin-polarised): 46 s on 16 vCPUs (AMD EPYC)."]}}